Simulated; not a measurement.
{"formula": "TiPd3Pt4", "space_group": "I4/mmm", "property": "optical response and colour of a metal", "method": {"name": "r²SCAN", "program": "dft", "known_error": "In our tests on 21 metals, its reflectance near 633 nm missed the measured one by 4 percentage points in the median, but by 19 to 28 in copper, TiN and AuAl₂, and in an earlier test by 38 in VN."}, "notes": ["The spectrum is that of independent particles, without local fields or spin–orbit coupling. The free electrons' damping isn't calculated, but taken as 0.1 eV. The transitions between bands are smeared by 0.1 eV, and their lifetimes, which would smooth peaks and dips, are left out.", "A reflectance is a flat surface's at normal incidence, and the colour is that of its mirror reflection in daylight. They and ε are means over polarisations. The film is free-standing and has that mean ε, and the sunlight is AM1.5G. The sphere is far smaller than the wavelength, and a value for a range is a mean over photon energy.", "The lowest plasmon is taken as the first energy at which ε₁ rises through zero with an ε₂ under 2, or under 5 if that zero is sharp."], "structure": {"cell": {"a": 3.913, "c": 15.703}, "sites": [["Ti", "2a", 0, 0, 0], ["Pd", "2b", 0, 0, 0.5], ["Pd", "4e", 0, 0, 0.2523], ["Pt", "8g", 0, 0.5, 0.1206]], "relaxed_in": "r²SCAN", "starting_structure": "a calculated one from the Alexandria database"}, "values": {"unscreened_plasma_energy_of_free_electrons_eV": 4.19, "least_unscreened_plasma_energy_over_polarisations_eV": 2.73, "polarisation_of_plasmon_and_onset": "across c", "lowest_plasmon_eV": null, "interband_onset_eV": null, "reflectance_percent": {"450 nm": 64, "550 nm": 69, "633 nm": 70, "650 nm": 71}, "permittivity_at_633_nm": {"ε1": -15, "ε2": 31}, "interband_ε2": {"0.5 eV": 87, "0.75 eV": 75, "1 eV": 68, "1.25 eV": 66, "1.5 eV": 55, "2 eV": 30, "3 eV": 17, "5 eV": 4.9}, "plasmonic_quality_−ε1/ε2_at_633_nm": 0.48, "colour_CIELAB": {"L*": 86, "a*": 1, "b*": 4, "C*": 4}, "sunlight_absorbed_by_an_opaque_piece_percent": 29, "daylight_through_a_10_nm_film_percent": 15, "width_of_hyperbolic_range_eV": 0.0, "absorption_of_a_small_sphere_in_water_um2_per_um3": {"400 to 700 nm": 11, "700 to 1350 nm": 2.4}, "mean_interband_ε2_from_800_to_2500_nm": 69}, "ground_state": {"method": "r²SCAN", "program": "dft", "energy_above_hull_meV_per_atom": 5, "magnetic_order": "none"}, "notes_on_the_results": {"notes": ["The free electrons' plasma energy is 4.19 eV (4.7 across c and 2.7 along c). The plasmon is given for light polarised across c, where the crystal conducts best. That polarisation's ε₁ first rises through zero at 8.52 eV, but with an ε₂ of 2.8 that is too damped to count as a plasmon. With such a loss a zero counts only if its width is under a fifth of its energy, and this one's width is 6.39 eV. That polarisation has no plasmon up to 24 eV.", "For light polarised across c, the ε₂ of the transitions between bands is already over 1 at 0.3 eV, the lowest energy that is looked at, so no onset is given.", "At 633 nm, depending on the polarisation, it reflects 72% across c and 67% along c, a contrast of 4 points by the unrounded values.", "The absorption of a small sphere of it in water has no strong, clear peak between 0.5 and 5 eV, but rises to 107 μm² per μm³ by 5 eV. The sphere's plasmon needs ε₁ near −3.5 and a small ε₂.", "From 0.48 eV to 1.35 eV, ε₁ is negative for one polarisation and positive for another. But to count as hyperbolic it has to be larger in size than ε₂ in both, and no such range is 0.05 eV wide. Within that stretch it comes nearest at 1.22 eV, where ε is −14 + 61i across c and 18 + 77i along c."]}, "run_times": {"this_property": ["r²SCAN single point with independent-particle optics (8 atoms, 512 k-points, 78 empty bands, k·p interpolation between the k-points): 23 min on 4 vCPUs (AMD EPYC)."]}}